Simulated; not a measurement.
{"formula": "Sr3Au4In2Ga2", "space_group": "P-3m1", "property": "Bader charges", "method": {"name": "r²SCAN, with Bader's analysis of the density", "program": "our DFT code", "known_error": "In our tests on over 100 crystals, our DFT code's and VASP's mean charges of an element differed by 0.01 e in the median, and by about 0.3 e at most, in perchlorates, where our DFT code's match a calculation with all the electrons."}, "notes": ["Sites are numbered by element in the order of the structure's list, and are given only where an element's atoms differ by 0.05 e or more.", "A Bader charge is not an oxidation state: in a salt it's usually smaller, and in an alloy it also counts how the atoms share the space.", "Our own script averages the atoms' charges, and gives any maximum of the density on a bond between two like atoms of a non-metal or metalloid to those atoms.", "Electrons between the atoms, as in an electride, count as an atom's unless the density has a maximum there.", "The values leave out spin–orbit coupling."], "structure": {"cell": {"a": 4.621, "c": 15.337}, "sites": [["Sr", "1a", 0, 0, 0], ["Sr", "2c", 0, 0, 0.2667], ["Au", "2d", "1/3", "2/3", 0.1316], ["Au", "2d", "1/3", "2/3", 0.6162], ["In", "2d", "1/3", "2/3", 0.4339], ["Ga", "2d", "1/3", "2/3", 0.8633]], "relaxed_in": "r²SCAN", "starting_structure": "a calculated one from the Alexandria database"}, "values": {"mean_charges_e": {"Sr": 1.42, "Au": -1.24, "In": 0.45, "Ga": -0.11}, "charges_of_unlike_sites_e": {"Au1": -1.27, "Au2": -1.21}, "mean_basin_volumes_Å3": {"Sr": 19.2, "Au": 32.7, "In": 24.6, "Ga": 22.9}}, "ground_state": {"method": "r²SCAN", "program": "our DFT code", "energy_above_hull_meV_per_atom": 67, "magnetic_order": "none"}, "run_times": {"this_property": ["Our DFT code, r²SCAN single point with Bader charges (11 atoms, 432 k-points): 40 s on 4 vCPUs (AMD EPYC)."]}}